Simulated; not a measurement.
{"formula": "CaPdAl2", "space_group": "Cmcm", "property": "relaxed structure and formation energy", "method": {"name": "r²SCAN", "program": "dft", "known_error": "On alloys and other crystals with few anions or none in our tests, it missed measured formation enthalpies by 0.05 eV per atom and volumes by 1.5% on average. Its competing phases and elements may have used one too. Put on one zero, their energies agreed within 0.13 meV per atom in nine of ten, but about one magnetic run in fifty ended in another state."}, "notes": ["A learned potential took the relaxation's first steps, and DFT finished it. No distortion of lower symmetry was looked for, except any that an order of spins or orbitals brings, so the crystal may be unstable against one.", "The hull is built from a list of measured and predicted phases of these elements, in the same method. Most of those were relaxed by a learned potential and then loosely by DFT, which in a few left the potential's cell as it was.", "In our tests the cohesive energies of 22 transition metals missed by 0.4 eV per atom on average, and a compound carries its elements' errors in proportion.", "The states at the Fermi level are averaged over about 0.1 eV.", "The formation energy is relative to fcc Ca, fcc Pd (ferromagnetic in r²SCAN, unlike the real metal; the moments lower it by about 10 meV per atom) and fcc Al.", "Our list of phases has no other structure of this formula, so none was compared."], "structure": {"cell": {"a": 4.226, "b": 10.393, "c": 7.274}, "sites": [["Ca", "4c", 0, 0.0565, 0.25], ["Pd", "4c", 0, 0.7813, 0.25], ["Al", "8f", 0, 0.3367, 0.0576]], "relaxed_in": "r²SCAN", "before_relaxation": {"source": "a calculated one from the Alexandria database", "space_group": "Cmcm", "cell": {"a": 4.259, "b": 10.294, "c": 7.295}, "sites": [["Ca", "4c", 0, 0.0602, 0.25], ["Pd", "4c", 0, 0.7817, 0.25], ["Al", "8f", 0, 0.343, 0.0572]]}}, "values": {"formation_energy_eV_per_atom": -0.704, "energy_above_hull_meV_per_atom": 0, "cohesive_energy_eV_per_atom": 4.05, "band_gap_eV": 0.0, "states_at_fermi_level_per_eV_per_atom": 0.39, "unenhanced_sommerfeld_coefficient_mJ_per_K2_per_mol_of_atoms": 0.93, "density_g_per_cm3": 4.17, "volume_Å3_per_atom": 19.97, "magnetic_order": "none", "dimensions_of_bonding": 3, "is_polar": false, "nearest_neighbours_Å": {"Pd–Al": 2.55, "Ca–Pd": 2.86}, "neighbours": {"Ca": "3 Pd (1 at 2.86 and 2 at 3.15 Å) and 10 Al (2 at 3.23, 4 at 3.27 and 4 at 3.41 Å)", "Pd": "6 Al (2 at 2.55 and 4 at 2.60 Å) and 3 Ca (1 at 2.86 and 2 at 3.15 Å)", "Al": "3 Pd (1 at 2.55 and 2 at 2.60 Å), 3 Al (1 at 2.80 and 2 at 2.90 Å) and 5 Ca (1 at 3.23, 2 at 3.27 and 2 at 3.41 Å)"}, "shortest_distances_of_other_pairs_Å": {"Ca–Ca": 3.82}, "lowest_mixture_of_other_formulas": [{"formula": "CaPd2Al3", "space_group": "P6/mmm", "share_of_atoms": 0.5, "formation_energy_eV_per_atom": -0.808}, {"formula": "Ca2PdAl3", "space_group": "P6_3/mmc", "share_of_atoms": 0.5, "formation_energy_eV_per_atom": -0.598, "structure_is_from": "Alexandria"}], "energy_above_that_mixture_meV_per_atom": -1}, "notes_on_the_results": {"notes": ["The relaxed crystal is itself among the listed phases, one built by analogy with a form of CaPdIn₂.", "No moments survive from a start with parallel spins."]}, "run_times": {"relaxation_and_ground_state": ["The learned potential PET-MAD, first guess at the structure, which DFT may not use (8 atoms): 11 s on 4 vCPUs (Intel Xeon).", "r²SCAN single point, 4 runs (8 atoms): from 9 s (240 k-points, light settings) to 19 s (540 k-points) on 4 vCPUs (AMD EPYC), summing to 58 s.", "r²SCAN relaxation, 2 runs (8 atoms): 10 s (540 k-points, 5 steps) and 15 s (240 k-points, 7 steps) on 16 vCPUs (AMD EPYC).", "r²SCAN single point with band energies (8 atoms, 288 k-points, bands at 244 k-points): 10 s on 16 vCPUs (AMD EPYC).", "Together these used 14 vCPU-minutes."]}}